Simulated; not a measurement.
{"formula": "Y5ScMg6", "space_group": "Cmmm", "property": "plasma frequency and Fermi velocity", "method": {"name": "r²SCAN", "program": "The DFT code and BoltzTraP2 26.3.1", "known_error": "In our tests on 28 metals, its plasma frequencies missed the measured ones by 13% in the median and were mostly too high, most of all in the magnets Fe and FeSn, at 1.7 and 2.6 times the measured."}, "notes": ["BoltzTraP2 interpolated the bands from 5213 irreducible k-points. The sums over the Fermi surface are at 300 K, without spin–orbit coupling. The plasma frequency is Drude's, unscreened. All electrons are taken to have one mean free path λ, which isn't calculated. Correlations that make electrons heavier are left out.", "These are the figures of the magnetic order that is given, and can change much with that order."], "caution": "The crystal's structure or ground state is in some doubt; see the notes after the results.", "structure": {"cell": {"a": 5.338, "b": 16.031, "c": 7.577}, "sites": [["Y", "2a", 0, 0, 0], ["Y", "4i", 0, 0.3303, 0], ["Y", "4j", 0, 0.3343, 0.5], ["Sc", "2d", 0, 0, 0.5], ["Mg", "4l", 0, 0.5, 0.2574], ["Mg", "8n", 0, 0.1629, 0.2568]], "relaxed_in": "r²SCAN", "starting_structure": "a calculated one from the Alexandria database"}, "values": {"plasma_frequency_eV": 3.35, "rms_fermi_velocity_1e5_m_per_s": 3.3, "resistivity_times_mean_free_path_1e-16_ohm_m2": 15.8, "lowest_plasma_frequency_eV": 3.13, "highest_plasma_frequency_eV": 3.54, "resistivity_times_mean_free_path_along_best_axis_1e-16_ohm_m2": 13.8, "resistivity_times_mean_free_path_along_worst_axis_1e-16_ohm_m2": 18.3, "spin_polarisation_of_current_percent": -3}, "ground_state": {"method": "r²SCAN", "program": "dft", "energy_above_hull_meV_per_atom": 7, "magnetic_order": "ferromagnetic", "kind_of_order_is_decided_in_this_method": false}, "notes_on_the_results": {"notes": ["The plasma frequency is 3.54 eV along a, 3.37 along b and 3.13 along c, with a root mean square of 3.35.", "The resistivity times λ is 13.8 × 10⁻¹⁶ Ω m² along a, 16.0 along b and 18.3 along c, with a harmonic mean of 15.8.", "The mean plasma frequency is 2.34 eV for the majority spin and 2.41 eV for the minority spin, which add in squares. In these sums the two spins have 0.50 and 0.56 states per eV and atom, with root-mean-square velocities of 3.34 and 3.26 × 10⁵ m/s. With one relaxation time, the current's spin polarisation is 3%, in favour of the minority spin.", "The remaining notes are on the crystal's structure and ground state.", "The magnetic order is undecided, since the lowest states are too close to rank with confidence. DFT often gives a metal weak moments that the real one lacks, so this one's may not be real."]}, "run_times": {"this_property": ["r²SCAN single point with band energies, 17 runs (12 atoms, 270 k-points, spin-polarised): from 46 s (bands at 50 k-points) to 2.2 min (bands at 735 k-points) on 16 vCPUs (AMD EPYC), summing to 22 min.", "BoltzTraP2, band interpolation and Boltzmann transport, 5 runs (12 atoms, 18 bands): from 5 s (50 irreducible k-points) to 30 s (1,881 irreducible k-points) on 4 vCPUs (AMD EPYC), summing to 54 s.", "BoltzTraP2, band interpolation and Boltzmann transport (12 atoms, 18 bands, 5,213 irreducible k-points): 1.9 min on 32 vCPUs (Intel Xeon).", "Together these used 7.0 vCPU-hours."]}}